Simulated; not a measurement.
{"material": "Mg₀.₁₈₇₅Cd₀.₁₂₅Zn₀.₆₈₇₅O/ZnO on ZnO(10−10)", "family": "junctions of wurtzite nitrides and oxides", "design": {"substrate": "ZnO", "face": "10-10", "first": "Mg0.1875Cd0.125Zn0.6875O", "second": "ZnO"}, "junction": "Mg₀.₁₈₇₅Cd₀.₁₂₅Zn₀.₆₈₇₅O/ZnO on ZnO(10−10)", "substrate": "ZnO", "face": "10-10", "method": "VASP. Each layer is strained to the substrate's lattice and relaxed in r²SCAN+rVV10. Its band edges are HSE06's, plus the shift that spin–orbit coupling gives the valence edge in r²SCAN. A superlattice of the two, relaxed in r²SCAN, lines them up. An alloy's conduction edge is the centre of its lowest unfolded valley.", "check_against_measurements": {"summary": "Against ten measured wurtzite junctions, all with GaN or ZnO as one side, changes in the barrier for holes were worse than predicting none. That comes from ScAlN on GaN, which missed a second-hand value (Jin et al., 2020, as quoted by Lonergan et al., 2026) by 0.79 eV. Our DFT code gives the same barrier within 0.01, and the cause is unchecked. Scandium was left out of these rules after that was seen. The other nine missed by 0.07 on average, where their measured barriers average only 0.11 and none is over 0.25, so they miss the bar too. Of four barriers for electrons, two came out at about half the measured value, and one at over twice it. Larger barriers are unchecked, and the gaps weren't scored.", "properties": {"barrier for electrons": {"bar": "missed, with only four measured junctions against the six needed, which were 0.18 eV off on barriers that average 0.33", "least_change_taken_as_resolved": "0.35 eV"}, "barrier for holes": {"bar": "missed, with an error in a change of 0.25 eV, or 0.09 without one junction with scandium, where predicting no change has 0.17 and the bar is half of that", "least_change_taken_as_resolved": "0.35 eV"}}, "failed": {"barrier for holes, counting one junction with scandium, which was then left out of the family": "an error in a change of 0.25 eV, against a bar of 0.09 and 0.17 for predicting no change"}}, "limits": "The atoms are at rest and the interfaces abrupt. Each layer is taken as coherent and uniform, whether or not it could be grown so. This method's gaps are mostly too small, by up to about 0.3 eV in cubic III–V compounds, 0.5 in cubic II–VI ones and 0.9 in ZnO, so it can close a narrow gap that is really open. An alloy's small cell can split its top valence bands without any strain, which lifts its valence edge. The small cell also mixes the valleys, so the conduction edge can lie 0.3 eV above the cell's lowest level, and is then uncertain by about 0.1.", "definition": "A barrier is the step in energy that a carrier meets in passing from the first layer into the second, as the mean of the superlattice's two interfaces. For electrons it is the second layer's conduction edge less the first's, and for holes the first layer's valence edge less the second's.", "barriers_eV": {"HSE06": {"electrons": 0.079, "holes": -0.122}, "HSE06 with spin–orbit coupling": {"electrons": 0.079, "holes": -0.136}}, "alignment_as_calculated": "of type II, with electrons in the first layer and holes in the second, whose edges lie 2.39 eV apart, though its smaller barrier is near enough to zero for the method's error to change the type", "first_layer": {"material": "Mg0.1875Cd0.125Zn0.6875O", "cell": "one special quasirandom structure of 32 atoms", "unstrained_a_by_Vegards_law_A": 3.275, "mean_strain_in_plane_percent": -1.42, "strain_along_growth_axis_percent": 1.63, "mean_tensile_stress_in_plane_GPa": -2.2, "mean_bond_lengths_A": {"Cd–O": 2.151, "Mg–O": 1.961, "Zn–O": 1.975}, "band_gap_eV": {"HSE06": 2.534, "HSE06 with spin–orbit coupling": 2.528}, "HSE06_valleys_above_conduction_edge_eV": {"Γ": [0.0], "U": [4.63, 4.57, 4.53], "M": [5.06, 5.09, 4.98], "K": [6.24]}, "r2SCAN_splitting_of_top_two_valence_bands_by_strain_and_the_cells_low_symmetry_eV": 0.046, "structure_before_relaxing": {"cell_A": [[10.428, 0.0, 0.0], [0.0, 6.456, 0.0], [0.0, -3.228, 5.721]], "symbols": ["Zn", "O", "Mg", "O", "Mg", "O", "Zn", "O", "Zn", "O", "Cd", "O", "Zn", "O", "Cd", "O", "Zn", "O", "Zn", "O", "Zn", "O", "Zn", "O", "Zn", "O", "Zn", "O", "Zn", "O", "Mg", "O"], "positions_A": [[1.304, 0.0, 1.907], [3.259, 0.0, 1.907], [3.91, 1.614, 0.954], [0.652, 1.614, 0.954], [1.304, -1.614, 4.768], [3.259, -1.614, 4.768], [3.91, 0.0, 3.814], [0.652, 0.0, 3.814], [1.304, 3.228, 1.907], [3.259, 3.228, 1.907], [3.91, 4.842, 0.954], [0.652, 4.842, 0.954], [1.304, 1.614, 4.768], [3.259, 1.614, 4.768], [3.91, 3.228, 3.814], [0.652, 3.228, 3.814], [6.518, 0.0, 1.907], [8.473, 0.0, 1.907], [9.124, 1.614, 0.954], [5.866, 1.614, 0.954], [6.518, -1.614, 4.768], [8.473, -1.614, 4.768], [9.124, 0.0, 3.814], [5.866, 0.0, 3.814], [6.518, 3.228, 1.907], [8.473, 3.228, 1.907], [9.124, 4.842, 0.954], [5.866, 4.842, 0.954], [6.518, 1.614, 4.768], [8.473, 1.614, 4.768], [9.124, 3.228, 3.814], [5.866, 3.228, 3.814]]}, "structure_after_relaxing": {"cell_A": [[10.428, 0.0, 0.0], [0.0, 6.456, 0.0], [0.0, -3.228, 5.765]], "symbols": ["Zn", "O", "Mg", "O", "Mg", "O", "Zn", "O", "Zn", "O", "Cd", "O", "Zn", "O", "Cd", "O", "Zn", "O", "Zn", "O", "Zn", "O", "Zn", "O", "Zn", "O", "Zn", "O", "Zn", "O", "Mg", "O"], "positions_A": [[1.24, 0.022, 1.947], [3.219, 0.111, 2.014], [3.865, 1.612, 0.969], [0.649, 1.6, 0.92], [1.249, -1.603, 4.807], [3.21, -1.53, 4.911], [3.867, -0.033, 3.843], [0.635, -0.023, 3.818], [1.167, 3.218, 1.943], [3.113, 3.114, 1.874], [3.903, 4.85, 0.927], [0.658, 4.865, 0.946], [1.161, 1.622, 4.783], [3.106, 1.506, 4.722], [3.979, 3.242, 3.814], [0.604, 3.264, 3.837], [6.52, 0.021, 1.953], [8.492, 0.015, 1.949], [9.119, 1.607, 0.946], [5.856, 1.613, 0.955], [6.546, -1.579, 4.856], [8.513, -1.601, 4.834], [9.107, -0.006, 3.83], [5.874, -0.007, 3.837], [6.609, 3.192, 1.892], [8.571, 3.223, 1.931], [9.103, 4.858, 0.956], [6.094, 4.836, 0.94], [6.601, 1.565, 4.806], [8.567, 1.61, 4.819], [9.059, 3.242, 3.839], [6.167, 3.224, 3.823]]}}, "second_layer": {"material": "ZnO", "cell": "four atoms", "unstrained_a_by_Vegards_law_A": 3.228, "mean_strain_in_plane_percent": 0.0, "strain_along_growth_axis_percent": 0.02, "mean_tensile_stress_in_plane_GPa": 0.0, "mean_bond_lengths_A": {"Zn–O": 1.97}, "band_gap_eV": {"HSE06": 2.49, "HSE06 with spin–orbit coupling": 2.471}, "HSE06_valleys_above_conduction_edge_eV": {"Γ": [-0.0], "U": [4.82, 4.82, 4.82], "M": [5.34, 5.34, 5.34], "K": [6.86]}, "r2SCAN_splitting_of_top_two_valence_bands_eV": 0.036, "structure_before_relaxing": {"cell_A": [[5.214, 0.0, 0.0], [0.0, 3.228, 0.0], [0.0, -1.614, 2.796]], "symbols": ["Zn", "O", "Zn", "O"], "positions_A": [[1.304, 0.0, 1.864], [3.259, 0.0, 1.864], [3.91, 1.614, 0.932], [0.652, 1.614, 0.932]]}, "structure_after_relaxing": {"cell_A": [[5.214, 0.0, 0.0], [0.0, 3.228, 0.0], [0.0, -1.614, 2.796]], "symbols": ["Zn", "O", "Zn", "O"], "positions_A": [[1.293, 0.0, 1.864], [3.269, -0.0, 1.864], [3.9, 1.614, 0.932], [0.662, 1.614, 0.932]]}}, "superlattice_before_relaxing": {"cell_A": [[10.428, 0.0, 0.0], [0.0, 6.456, 0.0], [0.0, 0.0, 22.714]], "symbols": ["Zn", "O", "Mg", "O", "Mg", "O", "Zn", "O", "Zn", "O", "Cd", "O", "Zn", "O", "Cd", "O", "Zn", "O", "Zn", "O", "Zn", "O", "Zn", "O", "Zn", "O", "Zn", "O", "Zn", "O", "Mg", "O", "Zn", "O", "Mg", "O", "Mg", "O", "Zn", "O", "Zn", "O", "Cd", "O", "Zn", "O", "Cd", "O", "Zn", "O", "Zn", "O", "Zn", "O", "Zn", "O", "Zn", "O", "Zn", "O", "Zn", "O", "Mg", "O", "Zn", "O", "Zn", "O", "Zn", "O", "Zn", "O", "Zn", "O", "Zn", "O", "Zn", "O", "Zn", "O", "Zn", "O", "Zn", "O", "Zn", "O", "Zn", "O", "Zn", "O", "Zn", "O", "Zn", "O", "Zn", "O", "Zn", "O", "Zn", "O", "Zn", "O", "Zn", "O", "Zn", "O", "Zn", "O", "Zn", "O", "Zn", "O", "Zn", "O", "Zn", "O", "Zn", "O", "Zn", "O", "Zn", "O", "Zn", "O", "Zn", "O", "Zn", "O"], "positions_A": [[1.24, 0.022, 1.947], [3.219, 0.111, 2.014], [3.865, 1.612, 0.969], [0.649, 1.6, 0.92], [1.249, 4.853, 4.807], [3.21, 4.926, 4.911], [3.867, 6.423, 3.843], [0.635, 6.433, 3.818], [1.167, 3.218, 1.943], [3.113, 3.114, 1.874], [3.903, 4.85, 0.927], [0.658, 4.865, 0.946], [1.161, 1.622, 4.783], [3.106, 1.506, 4.722], [3.979, 3.242, 3.814], [0.604, 3.264, 3.837], [6.52, 0.021, 1.953], [8.492, 0.015, 1.949], [9.119, 1.607, 0.946], [5.856, 1.613, 0.955], [6.546, 4.877, 4.856], [8.513, 4.855, 4.834], [9.107, 6.45, 3.83], [5.874, 6.449, 3.837], [6.609, 3.192, 1.892], [8.571, 3.223, 1.931], [9.103, 4.858, 0.956], [6.094, 4.836, 0.94], [6.601, 1.565, 4.806], [8.567, 1.61, 4.819], [9.059, 3.242, 3.839], [6.167, 3.224, 3.823], [1.24, 3.25, 7.712], [3.219, 3.339, 7.778], [3.865, 4.84, 6.734], [0.649, 4.828, 6.685], [1.249, 1.625, 10.572], [3.21, 1.698, 10.676], [3.867, 3.195, 9.608], [0.635, 3.205, 9.583], [1.167, 6.446, 7.708], [3.113, 6.342, 7.639], [3.903, 1.622, 6.692], [0.658, 1.637, 6.711], [1.161, 4.85, 10.548], [3.106, 4.734, 10.487], [3.979, 0.014, 9.579], [0.604, 0.036, 9.602], [6.52, 3.249, 7.718], [8.492, 3.243, 7.714], [9.119, 4.835, 6.711], [5.856, 4.841, 6.72], [6.546, 1.649, 10.621], [8.513, 1.627, 10.599], [9.107, 3.222, 9.595], [5.874, 3.221, 9.602], [6.609, 6.42, 7.658], [8.571, 6.451, 7.696], [9.103, 1.63, 6.721], [6.094, 1.608, 6.705], [6.601, 4.793, 10.571], [8.567, 4.838, 10.584], [9.059, 0.014, 9.604], [6.167, 6.452, 9.588], [1.293, 0.0, 13.394], [3.269, -0.0, 13.394], [3.9, 1.614, 12.462], [0.662, 1.614, 12.462], [1.293, 4.842, 16.19], [3.269, 4.842, 16.19], [3.9, 6.456, 15.258], [0.662, -0.0, 15.258], [1.293, 3.228, 18.986], [3.269, 3.228, 18.986], [3.9, 4.842, 18.054], [0.662, 4.842, 18.054], [1.293, 1.614, 21.782], [3.269, 1.614, 21.782], [3.9, 3.228, 20.85], [0.662, 3.228, 20.85], [1.293, 3.228, 13.394], [3.269, 3.228, 13.394], [3.9, 4.842, 12.462], [0.662, 4.842, 12.462], [1.293, 1.614, 16.19], [3.269, 1.614, 16.19], [3.9, 3.228, 15.258], [0.662, 3.228, 15.258], [1.293, 0.0, 18.986], [3.269, -0.0, 18.986], [3.9, 1.614, 18.054], [0.662, 1.614, 18.054], [1.293, 4.842, 21.782], [3.269, 4.842, 21.782], [3.9, 6.456, 20.85], [0.662, -0.0, 20.85], [6.507, 0.0, 13.394], [8.483, -0.0, 13.394], [9.114, 1.614, 12.462], [5.876, 1.614, 12.462], [6.507, 4.842, 16.19], [8.483, 4.842, 16.19], [9.114, 6.456, 15.258], [5.876, -0.0, 15.258], [6.507, 3.228, 18.986], [8.483, 3.228, 18.986], [9.114, 4.842, 18.054], [5.876, 4.842, 18.054], [6.507, 1.614, 21.782], [8.483, 1.614, 21.782], [9.114, 3.228, 20.85], [5.876, 3.228, 20.85], [6.507, 3.228, 13.394], [8.483, 3.228, 13.394], [9.114, 4.842, 12.462], [5.876, 4.842, 12.462], [6.507, 1.614, 16.19], [8.483, 1.614, 16.19], [9.114, 3.228, 15.258], [5.876, 3.228, 15.258], [6.507, 0.0, 18.986], [8.483, -0.0, 18.986], [9.114, 1.614, 18.054], [5.876, 1.614, 18.054], [6.507, 4.842, 21.782], [8.483, 4.842, 21.782], [9.114, 6.456, 20.85], [5.876, -0.0, 20.85]]}, "superlattice_after_relaxing": {"cell_A": [[10.428, 0.0, 0.0], [0.0, 6.456, 0.0], [0.0, 0.0, 22.714]], "symbols": ["Zn", "O", "Mg", "O", "Mg", "O", "Zn", "O", "Zn", "O", "Cd", "O", "Zn", "O", "Cd", "O", "Zn", "O", "Zn", "O", "Zn", "O", "Zn", "O", "Zn", "O", "Zn", "O", "Zn", "O", "Mg", "O", "Zn", "O", "Mg", "O", "Mg", "O", "Zn", "O", "Zn", "O", "Cd", "O", "Zn", "O", "Cd", "O", "Zn", "O", "Zn", "O", "Zn", "O", "Zn", "O", "Zn", "O", "Zn", "O", "Zn", "O", "Mg", "O", "Zn", "O", "Zn", "O", "Zn", "O", "Zn", "O", "Zn", "O", "Zn", "O", "Zn", "O", "Zn", "O", "Zn", "O", "Zn", "O", "Zn", "O", "Zn", "O", "Zn", "O", "Zn", "O", "Zn", "O", "Zn", "O", "Zn", "O", "Zn", "O", "Zn", "O", "Zn", "O", "Zn", "O", "Zn", "O", "Zn", "O", "Zn", "O", "Zn", "O", "Zn", "O", "Zn", "O", "Zn", "O", "Zn", "O", "Zn", "O", "Zn", "O", "Zn", "O"], "positions_A": [[1.26, 0.017, 1.979], [3.235, 0.096, 2.015], [3.876, 1.581, 0.947], [0.65, 1.591, 0.961], [1.26, 4.862, 4.824], [3.215, 4.928, 4.918], [3.878, 6.434, 3.857], [0.648, 6.441, 3.845], [1.179, 3.214, 1.965], [3.122, 3.11, 1.805], [3.901, 4.861, 0.86], [0.673, 4.863, 0.974], [1.183, 1.63, 4.804], [3.131, 1.527, 4.742], [3.964, 3.256, 3.771], [0.623, 3.272, 3.855], [6.526, 0.021, 1.985], [8.501, 0.007, 1.979], [9.115, 1.593, 0.976], [5.852, 1.612, 1.012], [6.552, 4.875, 4.861], [8.521, 4.848, 4.833], [9.116, 6.452, 3.857], [5.881, 6.455, 3.863], [6.617, 3.197, 1.914], [8.583, 3.221, 1.951], [9.11, 4.862, 0.982], [6.085, 4.84, 0.987], [6.602, 1.581, 4.815], [8.572, 1.619, 4.823], [9.08, 3.241, 3.849], [6.15, 3.231, 3.837], [1.258, 3.267, 7.712], [3.231, 3.386, 7.82], [3.876, 4.865, 6.742], [0.656, 4.841, 6.689], [1.229, 1.646, 10.554], [3.172, 1.741, 10.657], [3.878, 3.257, 9.657], [0.648, 3.241, 9.581], [1.183, 6.449, 7.712], [3.133, 6.347, 7.689], [3.891, 1.647, 6.739], [0.674, 1.646, 6.727], [1.23, 4.861, 10.545], [3.183, 4.741, 10.706], [3.962, 0.002, 9.662], [0.62, 0.032, 9.609], [6.527, 3.262, 7.702], [8.5, 3.251, 7.694], [9.123, 4.845, 6.709], [5.858, 4.854, 6.716], [6.567, 1.664, 10.552], [8.539, 1.634, 10.546], [9.114, 3.25, 9.572], [5.874, 3.238, 9.571], [6.61, 6.432, 7.651], [8.577, 6.459, 7.69], [9.114, 1.636, 6.72], [6.084, 1.619, 6.706], [6.556, 4.81, 10.566], [8.523, 4.846, 10.554], [9.073, 0.005, 9.59], [6.145, 6.463, 9.562], [1.285, 0.018, 13.368], [3.267, 0.016, 13.383], [3.888, 1.646, 12.467], [0.653, 1.629, 12.429], [1.284, 4.839, 16.183], [3.262, 4.846, 16.187], [3.897, 6.448, 15.24], [0.654, -0.007, 15.238], [1.285, 3.206, 18.994], [3.262, 3.192, 18.942], [3.894, 4.822, 18.046], [0.655, 4.822, 18.054], [1.3, 1.595, 21.817], [3.288, 1.578, 21.796], [3.891, 3.172, 20.798], [0.649, 3.189, 20.86], [1.286, 3.237, 13.378], [3.26, 3.226, 13.444], [3.889, 4.825, 12.507], [0.649, 4.852, 12.443], [1.281, 1.607, 16.177], [3.257, 1.599, 16.166], [3.9, 3.225, 15.285], [0.652, 3.226, 15.247], [1.284, -0.015, 18.986], [3.259, -0.003, 18.932], [3.903, 1.594, 18.01], [0.652, 1.599, 18.044], [1.225, 4.827, 21.792], [3.179, 4.826, 21.546], [3.895, 6.467, 20.779], [0.649, 0.006, 20.85], [6.498, 0.011, 13.351], [8.472, 0.01, 13.366], [9.111, 1.632, 12.44], [5.874, 1.627, 12.397], [6.505, 4.84, 16.184], [8.48, 4.84, 16.19], [9.107, 6.448, 15.234], [5.877, -0.009, 15.226], [6.5, 3.205, 19.003], [8.475, 3.21, 19.003], [9.108, 4.824, 18.061], [5.875, 4.822, 18.058], [6.488, 1.591, 21.845], [8.46, 1.6, 21.833], [9.107, 3.198, 20.869], [5.875, 3.208, 20.882], [6.496, 3.232, 13.378], [8.467, 3.237, 13.381], [9.109, 4.843, 12.436], [5.874, 4.844, 12.412], [6.508, 1.6, 16.177], [8.481, 1.606, 16.181], [9.108, 3.226, 15.245], [5.878, 3.221, 15.247], [6.502, -0.018, 18.999], [8.476, -0.013, 18.997], [9.106, 1.599, 18.051], [5.881, 1.594, 18.05], [6.559, 4.824, 21.787], [8.531, 4.835, 21.809], [9.11, 6.465, 20.859], [5.877, -0.019, 20.877]]}, "run_times": ["r²SCAN+rVV10 relaxation of a strained layer in VASP, 2 runs (4 to 32 atoms): 126 to 3,118 s each on 16 vCPUs (AMD EPYC).", "r²SCAN and HSE06 levels of a strained layer in VASP, 2 runs (4 to 32 atoms): 204 to 3,087 s each on 16 vCPUs (AMD EPYC).", "r²SCAN levels of a strained layer, without and with spin–orbit coupling, in VASP, 2 runs (4 to 32 atoms): 68 to 649 s each on 16 vCPUs (AMD EPYC).", "r²SCAN relaxation of the superlattice in VASP (128 atoms): 2,618 s on 60 vCPUs (AMD EPYC)."]}